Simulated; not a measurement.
{"formula": "YbMgGa4", "space_group": "P-6m2", "property": "orbital make-up of the electronic states", "method": {"name": "r²SCAN, with Löwdin's projections of the states", "program": "our DFT code", "known_error": "In our tests on 61 crystals, our DFT code and VASP agreed within 0.05 eV on a centre and 1 point on a share nine times in ten, but another choice of orbitals often changes a share by 10 to 60% of itself, and typically moves a centre by 0.1 eV, or by 0.3 for an early metal's d and 0.7 for a metal's p."}, "notes": ["Our DFT code projects the states on free atoms' orbitals, made orthogonal by Löwdin's method, and our own script averages over energy, so counts and shares are approximate.", "A shell's centre is the mean energy of the middle 80% of its filled states, over all its element's atoms, and its marks are the means around their 10% and 90% points. Its count includes its share of the bonds, so a formally empty shell has one too.", "Energies are from the Fermi level, and states are counted down to −12 eV, or −17 for Yb 5d, Ga 4s and Ga 4p. A shell may have gaps between its marks, so its centre is a mean and needn't be a level. Weight in a distant band can pull a mark far out, and the centre too.", "Densities of states are of both spins, and are converged to about 5%, except beside narrow peaks and in dips. Those at the Fermi level are averaged over about 0.1 eV, so beside a steep edge they take in its tail.", "The rest of the states lies in shells that aren't named, such as most elements' outer s, or in no orbital, as between the atoms. Most metals' empty p shells aren't projected on, so their neighbours' counts and shares take in part of that weight.", "The d shell of Yb is wide enough to take in part of the neighbours' states, so its weight in the filled states and at the Fermi level can be too high.", "These states are calculated without spin–orbit coupling, which would split Yb 4f.", "The remaining notes are on the crystal's structure and ground state.", "r²SCAN binds trivalent Yb too weakly, by about 0.6 eV for each Yb atom beyond its usual error, and divalent YbCl₂ by 0.4, in our tests against measurement. It also puts Yb's filled 4f levels too high, which narrows the gap of a compound of divalent Yb or closes it."], "values": {"filled_shells": {"Yb 5d": {"electrons_per_atom": 2.2, "centre_eV": -3.98, "lower_mark_eV": -8.7, "upper_mark_eV": -0.9}, "Yb 4f": {"electrons_per_atom": 13.7, "centre_eV": -0.51, "lower_mark_eV": -0.6, "upper_mark_eV": -0.4}, "Ga 4s": {"electrons_per_atom": 1.0, "centre_eV": -7.12, "lower_mark_eV": -9.9, "upper_mark_eV": -3.1}, "Ga 4p": {"electrons_per_atom": 2.3, "centre_eV": -3.49, "lower_mark_eV": -8.0, "upper_mark_eV": -1.1}}, "states_at_the_fermi_level_per_eV_per_atom": 0.22, "mean_states_per_eV_per_atom_in_ranges_from_the_fermi_level": {"−1.5 to 0 eV": 1.76, "−0.3 to 0 eV": 0.24, "0 to 0.3 eV": 0.21, "0 to 1.5 eV": 0.38}, "shares_at_the_fermi_level_percent": {"Ga 4p": 38, "Yb 4f": 24, "Ga 4s": 15, "Yb 5d": 12, "the rest": 12}, "states_at_the_fermi_level_per_eV_per_atom_of_its_element": {"Yb 5d": 0.15, "Yb 4f": 0.32, "Ga 4s": 0.049, "Ga 4p": 0.13}}, "structure": {"cell": {"a": 4.352, "c": 6.931}, "sites": [["Yb", "1a", 0, 0, 0], ["Mg", "1b", 0, 0, 0.5], ["Ga", "2h", "1/3", "2/3", 0.2118], ["Ga", "2i", "2/3", "1/3", 0.3027]], "relaxed_in": "r²SCAN", "starting_structure": "a calculated one from the Open Quantum Materials Database"}, "ground_state": {"method": "r²SCAN", "program": "our DFT code", "energy_above_hull_meV_per_atom": 0, "magnetic_order": "none"}, "notes_on_the_results": {"notes": ["Within 1.5 eV of the Fermi level the density of states, per eV and atom and averaged over about 0.1 eV, is highest (9.82) at −0.50 eV. It stays above half of that from −0.62 to −0.38 eV. Within 1.5 eV of the Fermi level it is lowest (0.19) at +0.35 eV."]}, "run_times": {"this_property": ["Our DFT code, r²SCAN single point with density of states (6 atoms, 500 k-points, 2,890-point k-mesh for the density of states): 42 s on 4 vCPUs (AMD EPYC)."]}}